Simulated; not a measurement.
{"formula": "SrMg2Ag2", "space_group": "I4/mmm", "property": "optical response and colour of a metal", "method": {"name": "r²SCAN", "program": "dft", "known_error": "In our tests on 21 metals, its reflectance near 633 nm missed the measured one by 4 percentage points in the median, but by 19 to 28 in copper, TiN and AuAl₂, and in an earlier test by 38 in VN."}, "notes": ["The spectrum is that of independent particles, without local fields or spin–orbit coupling. The free electrons' damping isn't calculated, but taken as 0.1 eV. The transitions between bands are smeared by 0.1 eV, and their lifetimes, which would smooth peaks and dips, are left out.", "A reflectance is a flat surface's at normal incidence, and the colour is that of its mirror reflection in daylight. They and ε are means over polarisations. The film is free-standing and has that mean ε, and the sunlight is AM1.5G. The sphere is far smaller than the wavelength, and a value for a range is a mean over photon energy.", "r²SCAN puts the filled d bands of Ag too high, so any transitions from them begin too low, in a true metal by some tenths of an eV.", "The lowest plasmon is taken as the first energy at which ε₁ rises through zero with an ε₂ under 2, or under 5 if that zero is sharp. The strongest peak of energy loss can lie far higher. Over 8 eV ε₁ often grazes zero, so the plasmon can be many eV wide, and another zero could have counted. Its energy hasn't been tested against measurement.", "The remaining notes are on the crystal's structure and ground state.", "Another structure of this formula, one from OQMD in space group I4/mmm too but with its atoms arranged differently, lies 48 meV per atom below the crystal."], "structure": {"cell": {"a": 4.753, "c": 22.299}, "sites": [["Sr", "4e", 0, 0, 0.1311], ["Mg", "4c", 0, 0.5, 0], ["Mg", "4e", 0, 0, 0.3101], ["Ag", "4d", 0, 0.5, 0.25], ["Ag", "4e", 0, 0, 0.432]], "relaxed_in": "r²SCAN", "starting_structure": "a calculated one from the Alexandria database"}, "values": {"unscreened_plasma_energy_of_free_electrons_eV": 5.51, "least_unscreened_plasma_energy_over_polarisations_eV": 5.04, "polarisation_of_plasmon_and_onset": "across c", "lowest_plasmon_eV": 8.33, "interband_onset_eV": null, "reflectance_percent": {"450 nm": 79, "550 nm": 85, "633 nm": 87, "650 nm": 87}, "permittivity_at_633_nm": {"ε1": -16, "ε2": 5.2}, "interband_ε2": {"0.5 eV": 91, "0.75 eV": 38, "1 eV": 25, "1.25 eV": 18, "1.5 eV": 12, "2 eV": 4.6, "3 eV": 2.1, "5 eV": 2.7}, "plasmonic_quality_−ε1/ε2_at_633_nm": 3.1, "colour_CIELAB": {"L*": 94, "a*": -1, "b*": 4, "C*": 4}, "sunlight_absorbed_by_an_opaque_piece_percent": 16, "daylight_through_a_10_nm_film_percent": 49, "width_of_hyperbolic_range_eV": 0.0, "absorption_of_a_small_sphere_in_water_um2_per_um3": {"400 to 700 nm": 37, "700 to 1350 nm": 2.4}, "mean_interband_ε2_from_800_to_2500_nm": 31}, "ground_state": {"method": "r²SCAN", "program": "dft", "energy_above_hull_meV_per_atom": 56, "magnetic_order": "none"}, "notes_on_the_results": {"notes": ["The free electrons' plasma energy is 5.51 eV (5.7 across c and 5.0 along c). The plasmon is given for light polarised across c, where the crystal conducts best. With the transitions between bands, the lowest plasmon lies at 8.33 eV, where that polarisation's ε₁ rises through zero and ε₂, with the free electrons' part, is 0.73. By axis, the lowest plasmons are: none under 8 eV across c and 4.79 eV along c.", "Up to 8 eV, the mean ε₂ of the transitions between bands has a local peak of 3.4 at 5.6 eV. For light polarised across c, the ε₂ of the transitions between bands is already over 1 at 0.3 eV, the lowest energy that is looked at, so no onset is given. A clear window, in which it stays under 1 just above the plasmon, is looked for only where the plasmon lies under 5 eV.", "At 633 nm, depending on the polarisation, it reflects 88% across c and 84% along c, a contrast of 4 points.", "Between 0.5 and 5 eV, a small sphere of it in water absorbs with its most prominent peak at 3.56 eV, where its cross-section for each volume is 149 μm² per μm³ and ε is −2.8 + 2.2i for the polarisation that absorbs most. The sphere's plasmon needs ε₁ near −3.5 and a small ε₂.", "From 4.79 eV to 5.60 eV, ε₁ is negative for one polarisation and positive for another. But to count as hyperbolic it has to be larger in size than ε₂ in both, and no such range is 0.05 eV wide. Within that stretch it comes nearest at 5.44 eV, where ε is −0.35 + 3.4i across c and 0.26 + 3.0i along c."]}, "run_times": {"this_property": ["r²SCAN single point with independent-particle optics (10 atoms, 243 k-points, 151 bands, k·p interpolation between the k-points): 2.0 min on 4 vCPUs (Intel Xeon)."]}}